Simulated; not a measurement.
{"formula": "TiCo2Pt", "space_group": "P4/mmm", "property": "magnetic ordering temperature, exchange couplings and magnons", "method": {"name": "r²SCAN linear response, with a classical Monte Carlo", "program": "The DFT code and UppASD 6.0.2"}, "notes": ["The spins are turned slightly, with all the electrons free to relax, and the energy is mapped on E = −Σ J e·e over pairs of unit vectors, so a positive J favours parallel spins.", "The Curie–Weiss temperature is much rougher than an ordering temperature, and can have the wrong sign where couplings compete.", "A coupling's neighbours are the number of such pairs that an atom of its first site has, on average.", "The values leave out spin–orbit coupling.", "The remaining notes are on the crystal's structure and ground state.", "r²SCAN puts the magnetic metals Cr, Fe and Co too low in energy beside many of their compounds, so one that has been made can seem unstable, most of all where that element is among its competing phases.", "r²SCAN can give a metal moments that are too large, or that the real one lacks, and can choose the wrong order."], "caution": "Some of these results are doubtful; see the notes after them.", "structure": {"cell": {"a": 3.692, "c": 3.787}, "sites": [["Ti", "1a", 0, 0, 0], ["Co", "2e", 0, 0.5, 0.5], ["Pt", "1c", 0.5, 0.5, 0]], "relaxed_in": "r²SCAN", "starting_structure": "a calculated one from the Alexandria database"}, "values": {"curie_temperature_K": 686, "mean_field_temperature_K": 926, "curie_weiss_temperature_K": 926, "model_keeps_the_order": true, "magnon_bandwidth_meV": 867, "spin_wave_stiffness_meV_Å2": 866, "exchange_stiffness_pJ_per_m": 12, "mean_spins_with_what_they_induce_μB": {"Co": 0.92}, "chief_couplings": [{"pair": "Co–Co", "distance_Å": 2.61, "neighbours": 4, "J_meV": 38.3}, {"pair": "Co–Co", "distance_Å": 3.69, "neighbours": 2, "J_meV": 15.1}, {"pair": "Co–Co", "distance_Å": 3.69, "neighbours": 2, "J_meV": 7.3}, {"pair": "Co–Co", "distance_Å": 3.79, "neighbours": 2, "J_meV": 11.9}, {"pair": "Co–Co", "distance_Å": 4.6, "neighbours": 8, "J_meV": 5.2}, {"pair": "Co–Co", "distance_Å": 5.22, "neighbours": 4, "J_meV": -2.3}, {"pair": "Co–Co", "distance_Å": 5.29, "neighbours": 4, "J_meV": -10.7}, {"pair": "Co–Co", "distance_Å": 5.29, "neighbours": 4, "J_meV": 3.6}]}, "ground_state": {"method": "r²SCAN", "program": "dft", "energy_above_hull_meV_per_atom": 10, "magnetic_order": "ferrimagnetic"}, "notes_on_the_results": {"notes": ["In this calculation it is a metal. The moments on Ti (0.67 μB) and Pt (0.13 μB) count as induced, and not as spins. Induced moments are by Hirshfeld's partitioning.", "All of one atom's couplings add up to: Co +239 meV. The model fades them out between 12 and 24 Å, and each sum is of the faded ones, though the chief couplings are given whole.", "In the model this order is stable against every small turn, so no spiral, canting or other order lies lower.", "Moments this small change their size as they turn, which the model leaves out, so the temperatures may be wrong by a factor of two or more.", "The magnons are from linear spin-wave theory without anisotropy. Their stiffness is the geometric mean of three principal values that run from 720 to 950 meV Å². The higher magnons would be broadened by the electrons' spin flips. The model holds these small moments at a fixed size, so its magnons may be far off.", "The response is on a k-mesh of 2,000 points, with a smearing of 0.1 eV.", "A metal's distant couplings converge slowly. In our test on 142 metals of up to 16 atoms, by the force theorem, a k-mesh 1.5 times as fine, with the couplings faded out by 36 Å, changed the mean-field temperature by a median 1%. It changed those stiffnesses and magnon speeds that we would give as values by a median 3%, and one in ten by over 14%, and it reversed the order's stability against small turns in 9 of the metals."]}, "run_times": {"this_property": ["r²SCAN single point (4 atoms, 250 k-points, spin-polarised, light settings): 6 s on 4 vCPUs (AMD EPYC).", "r²SCAN single point with exchange couplings (4 atoms, 2,000 k-points, spin-polarised): 6.5 min on 4 vCPUs (Intel Xeon).", "UppASD, classical Heisenberg Monte Carlo temperature scan with the model's ground state and spin waves (2 spins and 2,256 couplings per cell, supercells of some thousands of spins): 6.0 min on 4 vCPUs (Intel Xeon).", "Together these used 50 vCPU-minutes."]}}